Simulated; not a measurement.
{"formula": "Ba3Dy2O5Cl2", "space_group": "I4/mmm", "property": "Bader charges", "method": {"name": "r²SCAN, with Bader's analysis of the density", "program": "our DFT code", "known_error": "In our tests on ten compounds of lanthanides with 4f in the core, our DFT code's charge on the lanthanide was 0.03 to 0.08 e higher than VASP's, and no other element's differed by more."}, "notes": ["A Bader charge is not an oxidation state: in a salt it's usually smaller, and in an alloy it also counts how the atoms share the space.", "Our own script averages the atoms' charges, and gives any maximum of the density on a bond between two like atoms of a non-metal or metalloid to those atoms.", "The remaining notes are on the crystal's structure and ground state.", "Dy is calculated as trivalent, with its 4f electrons held in the core, so their moment and levels are left out. Its PAW file is pslibrary's, regenerated with an added f projector that was set by agreement with VASP.", "The gap in r²SCAN is usually too narrow, but the 4f levels that are left out, above all Pr's and Tb's, can really lie inside a wide gap, and make the real one narrower still."], "values": {"mean_charges_e": {"Ba": 1.56, "Dy": 2.1, "O": -1.45, "Cl": -0.82}, "mean_basin_volumes_Å3": {"Ba": 25.2, "Dy": 13.4, "O": 15.8, "Cl": 31.1}}, "structure": {"cell": {"a": 4.423, "c": 24.914}, "sites": [["Ba", "2a", 0, 0, 0], ["Ba", "4e", 0, 0, 0.1617], ["Dy", "4e", 0, 0, 0.4146], ["O", "2b", 0, 0, 0.5], ["O", "8g", 0, 0.5, 0.0968], ["Cl", "4e", 0, 0, 0.2948]], "relaxed_in": "r²SCAN", "starting_structure": "a calculated one from the Open Quantum Materials Database"}, "ground_state": {"method": "r²SCAN", "program": "our DFT code", "energy_above_hull_meV_per_atom": 0, "magnetic_order_without_4f_moments": "none"}, "run_times": {"this_property": ["Our DFT code, r²SCAN single point with Bader charges (12 atoms, 144 k-points): 12 s on 4 vCPUs (AMD EPYC)."]}}